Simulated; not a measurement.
{"reaction": "[Si(OH)₄] + H₄SiO₄ ⇌ [Si(H₃SiO₄)(OH)₃] + H₂O", "what": "Exchange of hydroxide, oxide or water for H₄SiO₄, to give Si(IV) with 1 × silicate, at a net charge of 0", "ligand": {"name": "silicate", "as_a_neutral_molecule": "H₄SiO₄", "SMILES_without_its_movable_protons,_and_with_its_donors_numbered": "[O-:1][Si]([O-:2])([O-:3])[O-:4]"}, "about": "An equilibrium in water at 25 °C and infinite dilution, of the sort that decides what wet etches, cleans and polishes dissolve and keep in solution. A complex here has one central atom, and is given in its lowest form found, with whatever number of bound waters that has. Ions and ligands are crossed to fill series, so many of these species would really precipitate, polymerise or react further, or form too slowly to be seen, and none of that is considered.", "series": ["Exchange of hydroxide, oxide or water for H₄SiO₄, to give M(IV) with 1 × silicate, at a net charge of 0", "Exchange of hydroxide, oxide or water for L, with a charge of 0, to give Si(IV) with 1 × L, at a net charge of 0", "Exchange of hydroxide, oxide or water for H₄SiO₄, to give Si(IV) with n × silicate, at a net charge of 0", "Exchange of hydroxide, oxide or water for H₄SiO₄, to give Si(IV) with 1 × silicate, at a net charge of q"], "method": {"solvent": "There are two models of the water, both inside a continuum. The fuller one gives each solute 12 explicit outer waters, beyond any that are bound to its centre. The other has no outer waters. The continuum has no hydrogen bonds, and hydrates small or highly charged ions too weakly, so without outer waters a reaction that neutralises charge is often too favourable by many powers of ten.", "structures": "The learned potential OrbMol-v2, with a cheap continuum and corrections from DFT, searched the number of bound waters, the donors, the protons' places, the shape and the conformation. The lowest forms were then relaxed in B3LYP-D4 by PySCF, in C-PCM water with SMD's radii, with def2-SVP on H to F, def2-TZVP on heavier atoms (less the main groups' f functions), and diffuse functions on N, chalcogens and halogens. They were ranked by their free energy in ωB97M-V, the main method, less 8 kJ/mol for each bound water, which is our estimate of its gain from outer waters. The lowest was given outer waters, as were any close second and any likely form with one or two more bound waters, which may last only among outer ones. The lowest of those was then taken, by that method and the potential's vibrations, or by DFT's own where those were in doubt. It's used in every method. The model with no outer waters uses the form from which that cluster was begun, which needn't be its own lowest. Except under its clusters, a species is described below as it is with no outer waters.", "outer_waters": "The learned potential searched about 250 arrangements of the outer waters on that form, and B3LYP-D4 relaxed the whole of the likeliest cluster in which the solute keeps its protons and ligands. Its vibrations are from one-sided differences of DFT's forces, less the potential's estimate of their anharmonic error. A solute X has the chemical potential of X(H₂O)₁₂, less that of (H₂O)₁₂ at a twelfth of the liquid's concentration. One minimum so stands for the liquid's many arrangements. Bound waters may come off as it relaxes, which leaves more than 12 outer ones, and those further ones are subtracted at water's own chemical potential. The solute's conformation isn't searched again among the waters, so it may keep an inner hydrogen bond that they would really open. A free ligand, or an ion with only water's ligands, usually has the mean of two or three independent searches. Any CCSD(T) value with outer waters is ωB97M-V's, plus what CCSD(T) changes in the reaction without them, in which each proton is for this counted as H₃O⁺ less H₂O. There is none if a species has another form among the waters.", "free_energies": "All methods share the terms for nuclear motion: a rigid rotor with B3LYP-D4's unscaled harmonic vibrations, from differences of its forces, with Grimme's free-rotor entropy for modes under about 100 cm⁻¹. Small imaginary wavenumbers, which waters' nearly free turns often give, count as real. The terms include the spin's multiplicity and the symmetry number, which for a complex and its clusters is that of its donors on the nearest ideal polyhedron, halved if it's chiral and its ligand isn't. A linear complex has the whole molecule's, if that is larger. Other forms, conformers and orbital degeneracy aren't counted. Solutes are at 1 mol/L, and water is the pure liquid.", "energies": "Final energies are single points by PySCF, in the def2-TZVPD basis with density fitting, in SMD's continuum of water at 25 °C, with SMD18's radii for Br and I and at least 2 Å for each metal. Elements past Kr have def2's scalar-relativistic core potentials, and there is no other relativity, no spin–orbit coupling and no counterpoise correction. The second continuum is C-PCM, with 1.2 times the van der Waals radii (1.32 Å for H, and at least 2.4 Å for metals) and no surface tensions. The values in a vacuum are on the same structures. There most ions with two or more negative charges don't bind their last electrons, which only the basis holds in. CCSD(T) is a composite estimate of its basis limit in a vacuum, with ωB97M-V's solvation energy added: Hartree–Fock in quadruple zeta, MP2's correlation extrapolated from triple and quadruple zeta (both by PySCF), and Psi4's DLPNO-CCSD(T) less its local MP2 in triple zeta, with its normal cut-offs, but for a tight one on pairs and looser ones on triples. The bases are jun-cc-pV(n+d)Z for H, B to F and Al to Cl, cc-pwCVnZ for the d block, and aug-cc-pwCVnZ less its highest diffuse shell for the heavier p block, with core potentials from Cu on. The d block's outer cores and the heavier p block's d shells are correlated, and other cores are frozen. On 14 small reactions of ours, the local approximation was 0.014 eV (0.6% of their mean size) from canonical CCSD(T) on average, and at most 0.04 eV (3%), and bound every complex a little too weakly.", "water": "With outer waters, a water molecule's chemical potential is the step from (H₂O)₁₂ to (H₂O)₁₃, by the means of about 16 searches of each. Without them, it's that of one molecule in the continuum, at 55.34 mol/L.", "properties": "Charges, spins and Wiberg's bond orders are of ωB97M-V's orbitals in SMD, in intrinsic atomic orbitals that are built on the free atoms' Hartree–Fock orbitals. The frontier levels are that calculation's too, where the lowest empty one is often a diffuse state, and the dipole is about the centre of mass.", "tests": "Of 464 species that were searched again with twice the starts, 13 came out over 14 kJ/mol lower with outer waters, which is 2.5 powers of ten in a constant, and 13 as much higher. The largest fall was 25 kJ/mol. Of 925 searches of outer waters on ions that had several, 1 ended over 25 kJ/mol above their middle one, or the lower of two. Such a stray is left out, but wouldn't be noticed in a complex with a ligand, which nearly always has only one. In 189 reactions with no outer waters, ωB97M-V/def2-QZVPPD was 2.9 kJ/mol from the main method on average (4.2% of their free energies' mean size). In 189 reactions with no outer waters, ωB97M-V by Psi4 was 0.9 kJ/mol from the main method on average (1.3% of their free energies' mean size).", "runs": "The runs below include those on rival forms, whose warnings needn't apply to the forms that are used."}, "doubts": ["Some of these results are doubtful; see the notes after them."], "results": [{"model": "with 12 outer waters", "equation": "[Si(OH)₄] + H₄SiO₄ ⇌ [Si(H₃SiO₄)(OH)₃] + H₂O", "known_error": "We found too few measured constants of this sort to check it. As a rough guide, this is the check of our binding constants. Against 553 binding constants that were measured, or follow from measured constants, ωB97M-V's values with 12 outer waters were 2.5 powers of ten off on average (50% of their mean size), with a mean error of +1.8.", "scatter": "Independent searches of one solute's outer waters scatter by about 6 kJ/mol, which here is a standard deviation of about 1.3 in the value.", "log₁₀ K of exchange": {"ωB97M-V": 1.0, "PBE0-D3(BJ)": 0.8, "r²SCAN-D4": -0.1, "CCSD(T)": 1.4}, "agreement": "The 4 methods differ in sign, and span 1.5, or 150% of ωB97M-V's value. They share the structures and the model of the water, whose errors aren't in that spread."}, {"model": "with no outer waters", "equation": "[Si(OH)₄] + H₄SiO₄ ⇌ [Si(H₃SiO₄)(OH)₃] + H₂O", "known_error": "We found too few measured constants of this sort to check it. As a rough guide, this is the check of our binding constants. Against 553 binding constants that were measured, or follow from measured constants, ωB97M-V's values with no outer waters were 9.3 powers of ten off on average (185% of their mean size), with a mean error of +9.3.", "log₁₀ K of exchange": {"ωB97M-V": 0.6, "PBE0-D3(BJ)": 0.6, "r²SCAN-D4": 0.5, "LC-ωPBE-D3(BJ)": 0.9, "CCSD(T)": 1.0}, "agreement": "The 5 methods agree in sign, and span 0.5. They share the structures and the model of the water, whose errors aren't in that spread.", "in_another_continuum": {"ωB97M-V in C-PCM": 0.7}}], "free_energy's_parts_kJ_per_mol": {"ωB97M-V energy in a vacuum": -8.9, "ωB97M-V SMD solvation": -7.8, "B3LYP-D4 nuclear motion, with spin and symmetry": 13.5, "total with no outer waters": -3.2, "ωB97M-V change to the model with outer waters": -2.7, "total with 12 outer waters": -6.0}, "species": [{"species": "[Si(OH)₄]", "spin": "singlet", "coordination_number": 4, "shape": "tetrahedral", "bonds_to_the_centre": [{"donor": "OH", "B3LYP-D4_lengths_Å": [1.635, 1.635, 1.635, 1.635], "ωB97M-V_bond_orders": [0.75, 0.75, 0.75, 0.75]}], "ωB97M-V_charges_e": {"Si": 1.97, "OH, on average": -0.49}, "most_positive_proton": {"on": "O", "ωB97M-V_charge_e": 0.426, "B3LYP-D4_bond_length_Å": 0.969}, "ωB97M-V_levels_eV": {"highest filled": -11.396, "lowest empty": 0.559}, "ωB97M-V_dipole_D": 0.03, "ωB97M-V_SMD_solvation_energy_kJ_per_mol": -68.9, "CCSD_T1_diagnostic": 0.011, "B3LYP-D4_zero_point_energy_kJ_per_mol": 148.4, "B3LYP-D4_symmetric_stretch_of_the_bonds_to_the_centre_cm⁻¹": 768, "symmetry_number": 12, "searched": {"relaxations by the learned potential": 264, "constitutions ranked by DFT": 4, "forms that DFT began to relax": 3}, "its_clusters_with_outer_waters": [{"hydrogen_bonds_given_to_the_outer_waters": 4, "hydrogen_bonds_taken_from_them": 5, "ωB97M-V_charge_on_them_e": 0.13, "B3LYP-D4_bonds_to_the_centre_Å": {"OH": [1.63, 1.635, 1.639, 1.642]}, "ωB97M-V_chemical_potential_less_that_with_no_outer_waters_kJ_per_mol": 4.4}, {"hydrogen_bonds_given_to_the_outer_waters": 4, "hydrogen_bonds_taken_from_them": 4, "ωB97M-V_charge_on_them_e": 0.17, "B3LYP-D4_bonds_to_the_centre_Å": {"OH": [1.634, 1.635, 1.635, 1.64]}, "ωB97M-V_chemical_potential_less_that_with_no_outer_waters_kJ_per_mol": -0.4}, {"hydrogen_bonds_given_to_the_outer_waters": 4, "hydrogen_bonds_taken_from_them": 4, "ωB97M-V_charge_on_them_e": 0.17, "B3LYP-D4_bonds_to_the_centre_Å": {"OH": [1.622, 1.634, 1.637, 1.65]}, "ωB97M-V_chemical_potential_less_that_with_no_outer_waters_kJ_per_mol": -0.3}]}, {"species": "H₄SiO₄", "spin": "singlet", "the_ligands'_movable_protons_are_on": {"O": 4}, "most_positive_proton": {"on": "O", "ωB97M-V_charge_e": 0.428, "B3LYP-D4_bond_length_Å": 0.969}, "ωB97M-V_most_negative_donor's_charge_e": -0.92, "ωB97M-V_levels_eV": {"highest filled": -11.719, "lowest empty": 0.585}, "ωB97M-V_dipole_D": 0.04, "ωB97M-V_SMD_solvation_energy_kJ_per_mol": -61.8, "CCSD_T1_diagnostic": 0.011, "B3LYP-D4_zero_point_energy_kJ_per_mol": 146.7, "symmetry_number": 2, "searched": {"relaxations by the learned potential": 176, "constitutions ranked by DFT": 1, "forms that DFT began to relax": 5}, "its_clusters_with_outer_waters": [{"hydrogen_bonds_given_to_the_outer_waters": 4, "hydrogen_bonds_taken_from_them": 5, "ωB97M-V_charge_on_them_e": 0.13, "ωB97M-V_chemical_potential_less_that_with_no_outer_waters_kJ_per_mol": 3.9}, {"hydrogen_bonds_given_to_the_outer_waters": 4, "hydrogen_bonds_taken_from_them": 5, "ωB97M-V_charge_on_them_e": 0.13, "ωB97M-V_chemical_potential_less_that_with_no_outer_waters_kJ_per_mol": 3.7}, {"hydrogen_bonds_given_to_the_outer_waters": 4, "hydrogen_bonds_taken_from_them": 5, "ωB97M-V_charge_on_them_e": 0.12, "ωB97M-V_chemical_potential_less_that_with_no_outer_waters_kJ_per_mol": 6.5}]}, {"species": "[Si(H₃SiO₄)(OH)₃]", "spin": "singlet", "coordination_number": 4, "shape": "tetrahedral", "bonds_to_the_centre": [{"donor": "O of H₃SiO₄", "B3LYP-D4_lengths_Å": [1.619], "ωB97M-V_bond_orders": [0.71]}, {"donor": "OH", "B3LYP-D4_lengths_Å": [1.631, 1.636, 1.636], "ωB97M-V_bond_orders": [0.76, 0.75, 0.75]}], "ωB97M-V_charges_e": {"Si": 1.97, "H₃SiO₄": -0.51, "OH, on average": -0.49}, "the_ligands'_movable_protons_are_on": {"O": 3}, "most_positive_proton": {"on": "O", "ωB97M-V_charge_e": 0.428, "B3LYP-D4_bond_length_Å": 0.969}, "ωB97M-V_levels_eV": {"highest filled": -11.581, "lowest empty": 0.48}, "ωB97M-V_dipole_D": 4.93, "ωB97M-V_SMD_solvation_energy_kJ_per_mol": -107.7, "CCSD_T1_diagnostic": 0.0112, "B3LYP-D4_zero_point_energy_kJ_per_mol": 236.9, "symmetry_number": 3, "searched": {"relaxations by the learned potential": 660, "constitutions ranked by DFT": 23, "forms that DFT began to relax": 6}, "B3LYP-D4_harmonic_wavenumbers_cm⁻¹": "29 32 59 163 188 190 201 238 246 266 278 289 329 338 345 351 361 414 438 602 768 787 790 793 798 808 868 912 918 930 945 954 1123 3800 3803 3807 3809 3813 3816", "B3LYP-D4_atoms_Å": "Si 0.000 0.000 0.000; O -1.128 -1.098 -0.380; Si -2.692 -1.473 -0.569; O -2.993 -2.168 -2.016; O -3.501 -0.062 -0.385; O -3.033 -2.592 0.568; O -0.131 1.379 -0.870; O 1.421 -0.691 -0.404; O -0.176 0.281 1.602; H -4.460 -0.037 -0.520; H -3.884 -3.055 0.541; H -2.954 -1.625 -2.819; H -0.853 1.994 -0.668; H 2.240 -0.180 -0.323; H 0.364 0.967 2.025", "its_clusters_with_outer_waters": [{"hydrogen_bonds_given_to_the_outer_waters": 6, "hydrogen_bonds_taken_from_them": 5, "ωB97M-V_charge_on_them_e": 0.29, "B3LYP-D4_bonds_to_the_centre_Å": {"O of H₃SiO₄": [1.628], "OH": [1.627, 1.629, 1.642]}, "ωB97M-V_chemical_potential_less_that_with_no_outer_waters_kJ_per_mol": -5.8}], "the_first_cluster's_B3LYP-D4_atoms_Å": "Si 0.000 0.000 0.000; O -1.266 -0.993 -0.252; Si -2.597 -1.330 -1.114; O -2.377 -1.165 -2.727; O -3.742 -0.251 -0.669; O -2.981 -2.873 -0.730; O -0.260 1.458 -0.709; O 1.302 -0.676 -0.708; O 0.137 0.120 1.616; H -4.624 -0.258 -1.139; H -3.626 -3.354 -1.323; H -1.691 -1.746 -3.176; H -1.142 1.885 -0.525; H 2.114 -0.131 -0.925; H 0.868 0.694 1.982; O 1.810 3.040 -1.587; H 1.967 3.745 -0.941; H 1.015 2.558 -1.255; O 3.395 0.847 -1.241; H 2.941 1.707 -1.426; H 3.900 0.602 -2.054; O -4.730 -4.042 -2.387; H -4.823 -3.353 -3.085; H -4.354 -4.813 -2.838; O 4.349 0.753 1.301; H 5.132 1.316 1.398; H 4.103 0.808 0.344; O 1.037 -3.230 -1.766; H 1.184 -2.339 -1.377; H 0.428 -3.684 -1.136; O -4.777 -1.785 -3.987; H -3.869 -1.494 -3.740; H -4.843 -1.695 -4.950; O -0.537 -2.663 -3.876; H 0.068 -2.922 -3.125; H -0.900 -3.497 -4.210; O -6.056 -0.363 -2.004; H -6.358 0.512 -2.291; H -5.745 -0.813 -2.825; O -0.786 -4.429 -0.051; H -0.965 -5.353 -0.279; H -1.613 -3.944 -0.275; O 2.115 1.635 2.578; H 1.992 2.566 2.340; H 2.957 1.362 2.128; O 4.824 0.064 -3.457; H 5.097 0.802 -4.025; H 4.290 -0.502 -4.037; O -2.761 2.310 -0.253; H -3.220 1.443 -0.353; H -2.917 2.575 0.667"}], "notes_on_the_results": {"doubts": ["[Si(H₃SiO₄)(OH)₃]: In a cluster with outer waters: It has an imaginary wavenumber of 107i cm⁻¹, which was counted as real, so it may not be a minimum."]}, "run_times": ["a search by a learned potential (OrbMol-v2, with a cheap continuum), with single points by B3LYP-D4 in C-PCM water in PySCF, 3 runs (3 to 15 atoms): 18 to 60 s each on 8 vCPUs (AMD EPYC, Intel Xeon).", "relaxation of the likeliest forms by B3LYP-D4 in C-PCM water, in PySCF, 3 runs (3 to 9 atoms): 17 to 154 s each on 4 vCPUs (AMD EPYC).", "a search by a learned potential (OrbMol-v2, with a cheap continuum), with single points and forces by B3LYP-D4 in C-PCM water in PySCF (15 atoms): 92 s on 8 vCPUs (AMD EPYC).", "vibrations by B3LYP-D4 in C-PCM water, in PySCF, 3 runs (3 to 9 atoms): 5 to 172 s each on 4 vCPUs (AMD EPYC).", "def2-TZVPD single points in PySCF, in four functionals in SMD water, and in ωB97M-V also in C-PCM and a vacuum, 11 runs (3 to 15 atoms): 11 to 284 s each on 4 vCPUs (AMD EPYC).", "a search for forms with more bound waters by a learned potential (OrbMol-v2, with a cheap continuum), with single points by B3LYP-D4 in C-PCM water in PySCF, 2 runs (15 to 21 atoms): 43 to 67 s each on 8 vCPUs (AMD EPYC, Intel Xeon).", "a search of outer waters by a learned potential (OrbMol-v2, with a cheap continuum), 7 runs (45 to 51 atoms): 643 to 856 s each on 32 vCPUs (AMD EPYC).", "relaxation with outer waters by B3LYP-D4 in C-PCM water, in PySCF, 7 runs (45 to 51 atoms): 342 to 766 s each on 16 vCPUs (AMD EPYC).", "vibrations with outer waters by B3LYP-D4 in C-PCM water, in PySCF, 8 runs (45 to 51 atoms): 1,275 to 1,837 s each on 32 vCPUs (AMD EPYC, Intel Xeon).", "def2-TZVPD single points in PySCF, in three functionals in SMD water, 7 runs (45 to 51 atoms): 548 to 947 s each on 16 vCPUs (AMD EPYC, Intel Xeon).", "a search by a learned potential (OrbMol-v2, with a cheap continuum), with single points by B3LYP-D4 in C-PCM water in PySCF (21 atoms): 140 s on 16 vCPUs (AMD EPYC).", "relaxation of the likeliest forms by B3LYP-D4 in C-PCM water, in PySCF, 2 runs (15 to 18 atoms): 139 to 306 s each on 8 vCPUs (AMD EPYC).", "a search by a learned potential (OrbMol-v2, with a cheap continuum), with single points and forces by B3LYP-D4 in C-PCM water in PySCF, 2 runs (21 atoms): 167 to 308 s each on 16 vCPUs (AMD EPYC).", "vibrations by B3LYP-D4 in C-PCM water, in PySCF (15 atoms): 220 s on 16 vCPUs (Intel Xeon)."]}